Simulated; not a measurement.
{"formula": "Ge", "space_group": "P6_3/mmc", "property": "point defect", "of": {"defect": "interstitial Li"}, "method": {"name": "r²SCAN supercell at one k-point, searched from several starting structures in PBEsol, corrected for its size, and set against HSE06's band edges", "program": "VASP 6.6.1, with our DFT code for the band edges and the permittivity, and pydefect 0.10.1 for the correction", "known_error": "This sort of defect wasn't checked systematically, but donors' levels deeper than 0.1 eV were 0.4 eV from measured ones on average, and anion vacancies' 0.6 eV; formation energies were 0.5 eV off for Schottky and Frenkel pairs, nearly all in halides, and a like calculation of neutral oxygen vacancies was 0.8 eV off."}, "notes": ["Only the nearest neighbours are listed, so longer bonds may be left out."], "caution": "Some of these results are doubtful; see the notes after them.", "values": {"host_band_gap_eV": 0.57, "stable_charges": [1, 0], "transition_levels": [{"charges": "+1/0", "above_valence_band_eV": 0.56, "below_conduction_band_eV": 0.01, "kind": "shallow donor"}], "formation_energy_with_fermi_level_at_valence_band_top_eV": {"+1": 0.34, "0": 0.9}, "formation_energy_with_fermi_level_in_mid_gap_eV": 0.63, "growth_for_these_energies": {"favours_the_defect": "most", "chemical_potentials_from_elements_at_0_K_eV": {"Li": -0.6}, "in_equilibrium_with": ["the phases into which the crystal would decompose, in its place", "elemental Ge", "solid LiGe from the Materials Project"]}}, "measured": ["Measured on Ge (Fd-3m): defect level below the conduction band 0.0093 eV (for Li, donor, interstitial, dilute limit).", "Measured on Ge (Fd-3m): defect level below the conduction band 0.0093 eV (for Li, donor, interstitial)."], "structure": {"cell": {"a": 4.004, "c": 13.144}, "sites": [["Ge", "4e", 0, 0, 0.0932], ["Ge", "4f", "1/3", "2/3", 0.1559]], "relaxed_in": "r²SCAN", "starting_structure": "a calculated one from the Materials Project"}, "ground_state": {"method": "r²SCAN", "program": "our DFT code", "energy_above_hull_meV_per_atom": 8, "magnetic_order": "none"}, "notes_on_the_results": {"notes": ["Charges from +1 to −1 were calculated, in a supercell of 56 atoms whose images lie 10.6 Å apart. There, at one mean-value k-point, away from Γ, VASP relaxed seven defect structures with PBEsol, and then, with r²SCAN, the best at each charge that the defect held. A relaxation stops, often at its first step in the second functional, once it is predicted to gain under 4 meV more in the first or 8 meV in the second, and that gain is counted. One that runs out of steps may have up to 50 meV left. The size correction (after Kumagai and Oba) uses a static permittivity of 14.6 to 15.7 by axis, from our DFT code's perturbation theory with r²SCAN. That functional gives this crystal a direct gap of only 0.27 eV, so the permittivity is a rough one, from a coarse k-mesh that avoids the points of high symmetry.", "Aligned by the mean electrostatic potential, HSE06's valence-band top lies 0.11 eV below r²SCAN's, and its conduction-band bottom 0.17 eV above r²SCAN's, whose gap is 0.28 eV with the supercell's settings. Unless it is said below, a deep level stays put while those edges move, so its depth changes by that edge's shift.", "The level (+1/0) is shallow: no deeper state of its electron was found by a search that began in PBEsol, and a hydrogen-like model with a calculated band mass of 0.13 free-electron masses binds it by under 0.01 eV.", "At a charge of +1, it has 12 Ge at 2.66 to 3.12 Å.", "These energies put the crystal 8 meV per atom above its competing phases of other formulas, which is within the functional's error, so it is taken as level with them, which narrows the chemical potentials' range or fixes them. From its element at 0 K, whatever else that would form, it costs 0.60 eV less.", "The remaining notes are on the crystal's structure and ground state.", "Another structure of this formula, a measured one (COD 9011999) in space group Fd-3m, lies 7 meV per atom below the crystal.", "In r²SCAN, a gap as narrow as this crystal's is often half the real one, or less."]}, "run_times": {"this_property": ["Our DFT code, r²SCAN single point (8 atoms, 72 k-points): 5 s on 4 vCPUs (AMD EPYC).", "Our DFT code, HSE06 single point with band energies, 2 runs (8 atoms, 98 k-points): 35 s (bands at 1 k-point) and 49 s (bands at 3 k-points) on 16 vCPUs (AMD EPYC).", "Our DFT code, r²SCAN single point with band energies (8 atoms, 147 k-points, bands at 4 k-points): 6 s on 4 vCPUs (AMD EPYC).", "Our DFT code, r²SCAN DFPT permittivity and Born charges with their ground state (8 atoms, 72 k-points): 4.7 min on 4 vCPUs (AMD EPYC).", "Our DFT code, r²SCAN DFPT Γ-point phonons with their ground state (8 atoms, 72 k-points): 3.4 min on 16 vCPUs (AMD EPYC).", "pydefect, finite-size charge corrections, 7 runs: 2 to 3 s each on 4 vCPUs (Intel Xeon), summing to 15 s.", "Its runs, timed or not, include those on the perfect crystal, and any on an element, but not those behind its hull of competing phases."]}}